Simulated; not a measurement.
{"formula": "Ir3Ge7", "space_group": "Im-3m", "property": "a calculation that gave no result", "of": {"calculation": "a search for hops in a learned potential", "settings": {"ion": "Ge", "by": "vacancy"}}, "method": {"name": "a search for hops in a learned potential, for the crystal as relaxed in r²SCAN", "program": "UPET 0.3.1, and the DFT code"}, "structure": {"cell": {"a": 8.704}, "sites": [["Ir", "12e", 0.3398, 0, 0], ["Ge", "12d", 0.25, 0, 0.5], ["Ge", "16f", 0.1673, 0.1673, 0.1673]], "relaxed_in": "r²SCAN", "starting_structure": "a calculated one from the Materials Project"}, "ground_state": {"method": "r²SCAN", "program": "dft", "energy_above_hull_meV_per_atom": 10, "magnetic_order": "none"}, "notes_on_the_results": {"notes": ["No barrier is given for Ge by vacancies, since the lowest path that was found between Ge's own sites needs a hop of 3.08 Å, while Ir's lie 2.55 Å from them, so that a cycle of jumps through those, which isn't tried, may be lower. So DFT had no sound path to calculate. The search ran in the learned potential PET-MAD, in a supercell of 80 atoms that repeats every 12.3 Å, with the crystal's lattice held. The vacancy and its saddles were then relaxed again in a cell of 320 atoms (17.4 Å), whose energies are given. The vacancy is lowest at Ge1. It is 0.91 eV higher at Ge2. Energies are counted from the vacancy's lowest form. The vacancy's lowest hop is one from Ge1 to Ge1, of 3.08 Å along ⟨110⟩, with its saddle at 0.68 eV. Of 5 candidate hops, 1 was followed to a saddle. As the potential relaxes them, without DFT, the hops that it followed to a saddle cross the crystal in all three directions at 0.68 eV, which fails a check and may be far off. That figure doesn't count as a value. Every barrier, place, length and energy here, but the perfect crystal's, comes from structures that the learned potential relaxed and DFT didn't. Within one search, any second potential only recalculates the energies, with no atom moved, and its figures aren't given here.", "The remaining notes are on the crystal's structure and ground state.", "Spin–orbit coupling takes the ground state's density of states at the Fermi level from 0.07 to 0.13 per eV per atom."]}, "run_times": {"this_calculation": ["The learned potential PET-MAD, relaxations and nudged elastic bands for a vacancy's hops, then single points of the smaller cell in PET-OMat (79 atoms, at least 1 path, minima and saddles relaxed again with 319 atoms): 1.8 min on 16 vCPUs (AMD EPYC)."]}}